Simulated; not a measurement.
{"formula": "VBe12", "space_group": "I4/mmm", "property": "magnetocrystalline anisotropy and orbital moments", "method": {"name": "r²SCAN with spin–orbit coupling, in the projected form, by second variation, summed by tetrahedra", "program": "dft", "known_error": "On 20 ferromagnetic metals in our tests, given their measured structures and orders, it had the measured easy direction for 16 and the anisotropy constant within a factor of two for 10, but another order can reverse its sign. r²SCAN has no unique form for spins that can tilt. On 60 random magnets with small cells, in the DFT code but with smearing, older PAW data and coarser k-meshes, the spin–orbit part in its multicollinear form, which we trust less, differed from the projected form's by a median of 21%, and had the other sign for 6. In the projected form, second variation came within 10% of self-consistent runs for 56 of the 58 of those that had both."}, "notes": ["The anisotropy is for 0 K, and includes the dipolar energy. We haven't tested the orbital moments against measurements.", "The remaining notes are on the crystal's structure and ground state.", "r²SCAN can give a metal moments that are too large, or that the real one lacks, and can choose the wrong order."], "structure": {"cell": {"a": 7.213, "c": 4.139}, "sites": [["V", "2a", 0, 0, 0], ["Be", "8f", 0.25, 0.25, 0.25], ["Be", "8i", 0.3488, 0, 0], ["Be", "8j", 0.2884, 0.5, 0]], "relaxed_in": "r²SCAN", "starting_structure": "a calculated one from the Materials Project"}, "values": {"anisotropy_constant_MJ_per_m3": 0.022, "anisotropy_energy_meV_per_magnetic_atom": 0.015, "easy_axis": "c", "direction_is_clear_of_the_k_point_error": true, "orbital_moments_μB": {"spins along c": {"V": -0.007}, "spins along a": {"V": -0.008}}}, "ground_state": {"method": "r²SCAN", "program": "dft", "energy_above_hull_meV_per_atom": 0, "magnetic_order": "antiferromagnetic"}, "notes_on_the_results": {"notes": ["In the calculated order, spins are parallel out to 4.14 Å, and opposed in all of the V–V pairs at 5.50 Å and in none at 7.21 Å. The real crystal's pattern can be another.", "Spin–orbit coupling is added to the collinear state by second variation. In r²SCAN the spin moments within atomic spheres are V ±0.77 μB.", "The easy axis is c. Spins at right angles to it, along a, cost 0.0149 meV per magnetic atom more, so K = 0.0222 MJ/m³, to within about 0.0009 from the k-points and how they are summed.", "In meV per magnetic atom, the energy along a less that along c is made of +0.0123 from spin–orbit coupling in second variation with smearing, +0.0001 from removing the smearing and +0.0026 from the dipolar fields between the atoms (without a sample's shape). Half the change in each element's spin–orbit energy is V +0.0122, Be +0.0001. That splits what two elements cause together equally between them, and would add up to the first part if second order were exact.", "Orbital moments are means over a site's atoms, projected on orthogonalised (Löwdin) atomic orbitals, in second variation, and positive where parallel to the atom's spin.", "The dipolar part is summed over the spin density of the run without spin–orbit coupling. It leaves out each atom's field on itself, taking an atom to be all the points that lie nearest to it. With touching spheres as the atoms, it would be +0.0029 meV per magnetic atom, in place of +0.0026.", "In its projected form, r²SCAN sees the spin density only along the direction that is being tested, so a tilt of the spins away from that direction has no exchange field.", "The finest k-mesh has 1,800 points. The directions' energies are summed on it by tetrahedra, which have no smearing but converge more slowly with the k-mesh. The density, the spin and orbital moments and the elements' shares have a Gaussian smearing of 0.1 eV. The PAW data and the cutoff, of 429 eV, are the defaults of the DFT code."]}, "run_times": {"this_property": ["r²SCAN single point (26 atoms, 225 k-points, spin-polarised): 20 s on 4 vCPUs (Intel Xeon).", "NumPy and SciPy, dipolar sum over the spin density: 21 s on 4 vCPUs (Intel Xeon).", "r²SCAN single point with force-theorem magnetic anisotropy, continued from the converged state (26 atoms, 225 k-points, 1,800-point k-mesh for the non-self-consistent bands, spin-polarised): 5.2 min on 4 vCPUs (Intel Xeon).", "Together these used 24 vCPU-minutes."]}}